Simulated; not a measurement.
{"formula": "KCo2S2", "space_group": "I4/mmm", "property": "altermagnetism and spin splitting", "method": {"name": "r²SCAN", "program": "dft", "known_error": "Its classing of a given order agreed with a second analysis for all 137 antiferromagnets in our tests, so it is as sure as the calculated order and structure."}, "notes": ["In the calculated order, spins are parallel out to 5.80 Å, and opposed in all of the Co–Co pairs at 6.85 Å and in 2/3 at 7.33 Å. The real crystal's pattern can be another.", "The remaining notes are on the crystal's structure and ground state.", "r²SCAN can give a metal moments that are too large, or that the real one lacks, and can choose the wrong order.", "r²SCAN puts the magnetic metals Cr, Fe and Co too low in energy beside many of their compounds, so this crystal's energy above the hull may be too high."], "caution": "The crystal's structure or ground state is in some doubt; see the notes after the results.", "structure": {"cell": {"a": 3.668, "c": 13.709}, "sites": [["K", "2a", 0, 0, 0], ["Co", "4d", 0, 0.5, 0.25], ["S", "4e", 0, 0, 0.3549]], "relaxed_in": "r²SCAN", "starting_structure": "a calculated one from the Materials Project"}, "values": {"is_altermagnet": false, "largest_spin_moment_within_a_sphere_μB": 2.2}, "ground_state": {"method": "r²SCAN", "program": "dft", "energy_above_hull_meV_per_atom": 17, "magnetic_order": "antiferromagnetic", "kind_of_order_is_decided_in_this_method": false}, "notes_on_the_results": {"notes": ["It isn't an altermagnet, since a translation takes one spin's atoms to the other's, which makes the two spins' bands the same at every k-point. None of the orders that were searched is one.", "The remaining notes are on the crystal's structure and ground state.", "The magnetic order is undecided, since the lowest states are too close to rank with confidence.", "The Co ions lie on a symmetry axis and, by a rough count from the net moment, may have their d level partly filled, and no run started from a Jahn–Teller distortion that alternates from ion to ion. So r²SCAN could have missed a gap that needs such a distortion, or an order of the orbitals or charges."]}}